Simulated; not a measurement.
{"formula": "BaCo2S3", "space_group": "Cmcm", "property": "electric field gradients and quadrupole couplings", "method": {"name": "r²SCAN", "program": "dft", "known_error": "In our tests on 74 crystals, none a known magnet or with a U, 83 quadrupole couplings lay typically 10% from the measured ones, but small ones can be far off, and in four salts with nearly degenerate d orbitals Fe's Mössbauer splittings were mostly 1.6 to 3 times too large."}, "notes": ["The gradients are for atoms at rest. Vzz is the tensor's principal value of largest size. A coupling is the size of eQVzz/h, for the isotope's tabulated quadrupole moment Q (Stone, IAEA, INDC(NDS)-0833, 2021). A site's number counts its element's sites in the structure's order.", "The remaining notes are on the crystal's structure and ground state.", "r²SCAN's large moments can open a gap in a chalcogenide or pnictide of Fe, Co or Ni that is really a metal, as FeSe is, though a real gap may also be over twice as wide.", "r²SCAN can choose the wrong magnetic order, or give one to a crystal that really has none."], "caution": "Some of these results are doubtful; see the notes after them.", "values": {"sites": {"Ba": {"Vzz_1e21_V_per_m2": 4.79, "asymmetry": 0.38, "isotope": "137Ba", "quadrupole_coupling_size_MHz": 27.3, "highest_NQR_line_MHz": 14.0}, "Co": {"Vzz_1e21_V_per_m2": -3.29, "asymmetry": 0.41, "Vzz_axis": "at 49° to its shortest bond (to S)", "isotope": "59Co", "quadrupole_coupling_size_MHz": 33.4, "highest_NQR_line_MHz": 7.04}, "S1": {"Vzz_1e21_V_per_m2": -2.68, "asymmetry": 0.96, "isotope": "33S", "quadrupole_coupling_size_MHz": 4.49, "highest_NQR_line_MHz": 2.57}, "S2": {"Vzz_1e21_V_per_m2": -3.04, "asymmetry": 0.22, "isotope": "33S", "quadrupole_coupling_size_MHz": 5.11, "highest_NQR_line_MHz": 2.57}}}, "structure": {"cell": {"a": 8.892, "b": 11.063, "c": 5.395}, "sites": [["Ba", "4c", 0, 0.1873, 0.25], ["Co", "8e", 0.3411, 0, 0], ["S", "4c", 0, 0.6096, 0.25], ["S", "8g", 0.209, 0.8803, 0.25]], "relaxed_in": "r²SCAN", "starting_structure": "a calculated one from the Alexandria database"}, "ground_state": {"method": "r²SCAN", "program": "dft", "energy_above_hull_meV_per_atom": 55, "magnetic_order": "antiferromagnetic", "kind_of_order_is_decided_in_this_method": false}, "notes_on_the_results": {"notes": ["By Löwdin's projections, Co's d orbitals hold 7.62 electrons, and dxy + dx²−y² − (dxz + dyz)/2 − dz² is −0.03, with z along the axis of Vzz. These counts move charge from anions to cations, so they compare only between sites with like neighbours, and to about 0.03 electron. A positive imbalance makes Vzz more positive, but uneven p orbitals, which aren't counted, often outweigh it.", "The gradients are those of the magnetic state, whose order, uneven filling of the orbitals or slight distortion can give a site a gradient or an asymmetry that the structure's symmetry forbids. Where it makes a site's atoms differ, the largest is given. Vzz runs from −3.04 to −2.84 at S2. An NQR line leaves out the hyperfine field of that order, which would split it.", "Where the asymmetry is near 1, Vzz's sign and axis say little.", "The remaining notes are on the crystal's structure and ground state.", "The magnetic order is undecided, since the runs disagree on how the lowest states rank.", "In its magnetic order, a distortion strains the crystal by up to 0.3% and shifts atoms by up to 0.05 Å, which is averaged out in the structure that is given."]}, "run_times": {"this_property": ["r²SCAN single point with electric field gradients (24 atoms, 80 k-points, spin-polarised): 48 s on 16 vCPUs (AMD EPYC).", "r²SCAN single point (24 atoms, 80 k-points, spin-polarised): 50 s on 16 vCPUs (AMD EPYC).", "Together these used 26 vCPU-minutes."]}}